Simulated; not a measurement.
{"formula": "CaZrTeO6", "space_group": "P-31c", "property": "elastic stiffness", "method": {"name": "r²SCAN, from the stresses under strains of about 1% with the atoms relaxed, at 0 K", "program": "dft", "known_error": "In our tests of r²SCAN on semiconductors and insulators without moments, the bulk modulus was typically 6% from the measured one (167 crystals), and the shear modulus 4%, mostly too high (57)."}, "notes": ["The constants are the independent ones, in Voigt's notation, with x along a and y in the plane of a and b.", "The first three moduli are a polycrystal's, as Hill's means of Reuss's and Voigt's bounds, and they give the sound speeds and the Debye temperature. The hydrostatic bulk modulus is a single crystal's, in the limit of zero pressure. The minimum conductivity is Cahill's estimate of what vibrations alone would carry in the same solid fully disordered, at high temperature, and isn't the crystal's.", "An elastically stable crystal can still have unstable vibrations.", "The values leave out spin–orbit coupling.", "The remaining notes are on the crystal's structure and ground state.", "The crystal lies 43 meV per atom above another structure of this formula, one from our own calculations in space group Pna2_1.", "The gap in r²SCAN is typically 20 to 30% too narrow, by our tests."], "values": {"bulk_modulus_GPa": 104, "shear_modulus_GPa": 51.3, "young_modulus_GPa": 132, "poisson_ratio": 0.29, "elastically_stable": true, "elastic_constants_GPa": {"C11": 242, "C12": 120, "C13": 56.1, "C33": 103, "C44": 45.0, "C15": 9.1}, "density_g_per_cm3": 4.79, "hydrostatic_bulk_modulus_GPa": 90.3, "bulk_modulus_bounds_GPa": [90.3, 117], "shear_modulus_bounds_GPa": [48.8, 53.8], "universal_anisotropy_index": 0.8, "bulk_over_shear_modulus": 2.02, "young_moduli_along_x_y_z_GPa": [170, 170, 85.8], "linear_compressibilities_along_x_y_z_per_TPa": [1.51, 1.51, 8.04], "longitudinal_sound_speed_km_per_s": 5.99, "transverse_sound_speed_km_per_s": 3.27, "mean_sound_speed_km_per_s": 3.65, "debye_temperature_K": 455, "minimum_lattice_thermal_conductivity_W_per_m_K": 1.2}, "structure": {"cell": {"a": 5.378, "c": 9.818}, "sites": [["Ca", "2b", 0, 0, 0], ["Zr", "2c", "1/3", "2/3", 0.25], ["Te", "2d", "2/3", "1/3", 0.25], ["O", "12i", 0.0247, 0.3799, 0.6407]], "relaxed_in": "r²SCAN", "starting_structure": "a calculated one from the Alexandria database"}, "ground_state": {"method": "r²SCAN", "program": "dft", "energy_above_hull_meV_per_atom": 43, "magnetic_order": "none"}, "run_times": {"this_property": ["r²SCAN relaxation in a fixed cell for the elastic constants, 5 runs (18 atoms, 75 k-points): from 7 s (1 step) to 16 s (5 steps) on 16 vCPUs (AMD EPYC), summing to 66 s."]}}